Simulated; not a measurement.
{"formula": "Cs2OsBr6", "space_group": "Fm-3m", "property": "effective masses", "method": {"name": "r²SCAN+rVV10 without spin–orbit coupling or phonons, as the bare bands' conductivity masses, averaged over each edge's carriers at 300 K", "program": "The DFT code and BoltzTraP2 26.3.1"}, "notes": ["The distance to the next band is the least at one k-point, among the states within 0.1 eV of the edge.", "The masses are averaged over magnetic domains.", "A density-of-states mass is that of one band with both spins which would hold as many carriers.", "Spin–orbit coupling on its heavy atoms can change the masses markedly.", "The moments are held in their order, which a real crystal may have lost at 300 K. Another order, even of nearly the same energy, can halve or double a heavy mass.", "Coordinates of k are in the reciprocal axes of the conventional cell.", "The remaining notes are on the crystal's structure and ground state.", "Without a U, the gap in r²SCAN+rVV10 of a compound with moments on an open d shell can be several times too narrow.", "r²SCAN+rVV10 can choose the wrong magnetic order, or give one to a crystal that really has none."], "caution": "Some of these results are doubtful; see the notes after them.", "values": {"electron_mass_mₑ": 3.8, "electron_density_of_states_mass_mₑ": 4.2, "effective_density_of_conduction_states_at_300_K_per_cm3": 2.2e+20, "conduction_bottom_at": "Γ", "distance_to_the_next_conduction_band_of_its_spin_eV": 0.0, "distance_to_the_conduction_bottom_of_the_other_spin_eV": 1.2, "hole_mass_mₑ": 5.5, "hole_density_of_states_mass_mₑ": 8.6, "effective_density_of_valence_states_at_300_K_per_cm3": 6.3e+20, "valence_top_at": "near k = (0.9, 0.5, 0.05)", "distance_to_the_next_valence_band_of_its_spin_eV": 1.03, "distance_to_the_valence_top_of_the_other_spin_eV": 0.43}, "structure": {"cell": {"a": 10.579}, "sites": [["Cs", "8c", 0.25, 0.25, 0.25], ["Os", "4a", 0, 0, 0], ["Br", "24e", 0.2362, 0, 0]], "relaxed_in": "r²SCAN+rVV10", "starting_structure": "a calculated one, made by putting other elements into a structure from the Materials Project or the Crystallography Open Database and relaxing it with the learned potential PET-OMat"}, "ground_state": {"method": "r²SCAN+rVV10", "program": "dft", "energy_above_hull_meV_per_atom": 0, "magnetic_order": "ferromagnetic"}, "notes_on_the_results": {"notes": ["Two bands of one spin meet at the conduction bottom, to within 5 meV.", "The gap of these bands, 0.33 eV, is well under HSE06's, 1.41, so their edges may be other states than the real ones, or have other shapes.", "The remaining notes are on the crystal's structure and ground state.", "The ground state leaves out spin–orbit coupling, which is strong on Os, and can change or remove the moments, and with them the order and any gap.", "By the formula's charges, its Os has four 5d electrons, and in an octahedron spin–orbit coupling usually leaves such an ion with no moment (J = 0). So the real crystal may well have no moments on Os, and no order of them. In our tests K₂OsBr₆ and Ba₂YIrO₆ kept their moments even with the coupling, though both are really non-magnetic (Warzanowski et al., doi:10.1103/PhysRevB.108.125120, 2023; and Hammerath et al., arXiv:1707.06027, 2017)."], "on_the_method": {"known_error": "We have no test on magnets or on bands as narrow as its electrons' and holes', whose masses depend strongly on the functional, and whose real carriers often hop as small polarons."}}, "run_times": {"this_property": ["r²SCAN+rVV10 single point with band energies, 5 runs (9 atoms, 5×5×5 k-mesh, spin-polarised): from 9 s (bands at 32 k-points) to 62 s (bands at 320 k-points) on 16 vCPUs (Intel Xeon), summing to 2.7 min.", "r²SCAN+rVV10 single point with band energies (9 atoms, 5×5×5 k-mesh, bands at 1 k-point, spin-polarised): 22 s on 4 vCPUs (Intel Xeon).", "BoltzTraP2, band interpolation and Boltzmann transport (9 atoms, 4 bands, 437 irreducible k-points): 4 s on 4 vCPUs (Intel Xeon).", "Together these used 45 vCPU-minutes."]}}